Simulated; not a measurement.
{"formula": "ScRuCuZn", "space_group": "Pmmm", "property": "Mössbauer parameters", "of": {"nucleus": "99Ru"}, "method": {"name": "r²SCAN", "program": "dft", "known_error": "In our tests its isomer shifts missed 11 measured ones by 0.06 mm/s on average, of a range of 1.9."}, "notes": ["The parameters are for atoms at rest. Velocities are for the γ ray of 89.4 keV. The coupling is eQVzz, for the excited level's tabulated quadrupole moment Q of +231 mb (Stone, IAEA, INDC(NDS)-0833, 2021).", "The isomer shift is against Ru metal, from the density at the nucleus by a straight line that is fitted to the measured shifts of 11 sites. Four of those are complex ions, which we calculated in salts of our own choice. We haven't compared this nucleus's calculated couplings with measured ones."], "structure": {"cell": {"a": 3.458, "b": 3.984, "c": 4.195}, "sites": [["Sc", "1a", 0, 0, 0], ["Ru", "1f", 0.5, 0.5, 0], ["Cu", "1d", 0.5, 0, 0.5], ["Zn", "1g", 0, 0.5, 0.5]], "relaxed_in": "r²SCAN", "starting_structure": "a calculated one from the Alexandria database"}, "values": {"sites": {"Ru": {"isomer_shift_mm_per_s": -0.37, "quadrupole_coupling_mm_per_s": -0.75, "Vzz_1e21_V_per_m2": -9.68, "asymmetry": 0.56, "Vzz_axis": "along c"}}}, "ground_state": {"method": "r²SCAN", "program": "dft", "energy_above_hull_meV_per_atom": 36, "magnetic_order": "none"}, "notes_on_the_results": {"notes": ["By Löwdin's projections, Ru's d orbitals hold 7.80 electrons, and dxy + dx²−y² − (dxz + dyz)/2 − dz² is −0.05, with z along the axis of Vzz. These counts move charge from anions to cations, so they compare only between sites with like neighbours, and to about 0.03 electron. A positive imbalance makes Vzz more positive, but uneven p orbitals, which aren't counted, often outweigh it."]}, "run_times": {"this_property": ["r²SCAN single point with electric field gradients, 2 runs (4 atoms): 16 s (6,630 k-points) and 29 s (16,720 k-points) on 16 vCPUs (AMD EPYC).", "r²SCAN single point (4 atoms, 3,696 k-points): 43 s on 4 vCPUs (AMD EPYC).", "Together these used 15 vCPU-minutes."]}}